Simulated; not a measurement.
{"property": "formation energy and charge levels of a defect in a 2D semiconductor or insulator", "host": "monolayer WTe₂ (2H)", "formula": "WTe2", "defect": "Sn on a site of W", "symbol": "Sn_W", "series": ["Atoms on a site of W, in monolayer WTe₂, with what is put in changing", "Monolayers with Sn on the site of a cation, with the host changing"], "method": "Plane-wave PAW DFT in our DFT code, on a free-standing monolayer that repeats only in its plane, with no symmetry and no vibrations. r²SCAN+rVV10 made 79 rough relaxations in a cell of 36 sites at one k-point, from different sites, remade bonds, random moves and net spins, and from the lowest neutral shapes among 120 relaxations in a learned potential. The search had no starts from the learned potential PET-MAD. In 3,051 other cases its starts gave a neutral form over 0.1 eV (4% of a typical gap) below the other first starts' in 1.0%, and such a form of another defect in 2.4%. That test covered only neutral states. r²SCAN+rVV10 relaxed the lowest few at each charge in the main cell of 108 sites at Γ, and HSE06, which has no dispersion here, relaxed the lowest few of those, and each charge's shape at the next. r²SCAN+rVV10 also tried HSE06's lowest. rev-vdW-DF2 relaxed only r²SCAN+rVV10's lowest, or failing that HSE06's. Each of these three functionals has its own lattice, which is held. Forces were brought under 0.025 eV/Å. The charges from −2 to +2 were tried. The screened hybrid is a single point on HSE06's structure. It is r²SCAN with a share of exact exchange that follows the sheet's calculated screening, from 5% at short range to 100% at long range. Spin–orbit coupling is only in the values that name it, which are single points with any moment along the normal. Each listed charge's lowest state in the main cell was tested by our DFT code's search for lower electronic states. A charged cell is corrected to a lone defect by our own form of the dielectric-slab correction (after Komsa and others, Phys. Rev. X 4, 031044), with r²SCAN+rVV10's static polarisabilities and the far atoms' potentials.", "lab_check_and_known_error": "This kind missed its lab check for levels, sites and ionisation energies, and passed it for the type of doping. The levels were measured by tunnelling in Mo and W dichalcogenides on substrates, while these sheets are free, and are themselves uncertain by 0.1 to 0.35 eV. With spin–orbit shifts added, HSE06's one-electron levels missed 21 measured depths by 0.30 eV on average (14% of the gap, against a mark of 10%), mostly by being shallower, and ordered 87% of clearly different pairs rightly. Its charge transition levels missed 12 by 0.29 eV (15%), the screened hybrid's by 0.27 (14%), and both ordered only 55% rightly. HSE06 had the measured type of doping in 24 of 26 cases, and the site, shape or spin in 10 of 14, some of them measured on thicker crystals, and two hosts' ionisation energies missed by 3% on average. Before doubtful measurements were set aside those were 25 of 29, 10 of 15 and, for three hosts, 6%. No formation energy was checked against a measurement. In r²SCAN+rVV10, and mostly in Mo and W dichalcogenides, a cell about twice as large moved formation energies and levels by 0.02 eV on average (under 1% of the mean energy or gap), though a shallow carrier's can move by 0.2. In that functional VASP repeated 49 formation energies to 0.02 eV on average (0.7% of their mean size), and 99 levels to under 0.01 eV (0.3% of the gap). In 59 cases from across this kind, a search with three times the starts found an HSE06 state that was over 0.1 eV lower (4% of a typical gap) at 10 of 195 charges, by up to 0.85 eV, though at none in a Mo or W dichalcogenide.", "definitions": "A defect counts as named while its guests stay near their sites and no other atom leaves its own by most of a bond. Other defects of the same atoms, such as swaps, weren't searched in full. Charge transition levels are thermodynamic, between the lowest shapes and spins found at each charge, and include the weakly screened energy of charging a sheet in vacuum. Of the band gaps, only the screened hybrid's and G₀W₀'s have that energy too, so a level just beyond another method's edge (a negative depth) can be inside a free sheet's gap. The screened hybrid's depths can be a few tenths of an eV too large, as its gap is mostly wider than G₀W₀'s and lacks spin–orbit coupling. A substrate or a dielectric would narrow the gap, and make donors and acceptors shallower. A carrier spreads over the cell if its mean weight on the outer half of the atoms is over 60% of that on all. A charge that is only such a carrier isn't counted, and a method that doesn't hold a charge has no value for its levels. A defect that is positive at mid-gap acts as a donor, and one that is negative as an acceptor, while a neutral one may still be a deep trap. There two charges are given where a level lies within 0.1 eV, and a neutral defect's spread carrier counts as given up. The screening length is 2π times the in-plane polarisability. One-electron levels are Kohn–Sham eigenvalues above that method's valence band, aligned by the far atoms with no charge correction. They're among the ten bands on either side of the last filled one, less those that spread over the cell. Without spin or spin–orbit coupling each holds two electrons. HSE06's solid reservoirs have r²SCAN+rVV10's cells, which are scaled to its own minimum unless they hold layers, chains or molecules. In a limit that is rich in one of the host's elements, the monolayer sets the other's, and no further compound is considered. A method in which the monolayer is unstable against its elements has no such limits. Heights count from the bent sheet, and nearest atoms are in Å from the defect's middle, with z along the normal. Moments are Hirshfeld's. A small v is a vacancy.", "notes": ["This semiconducting 2H form of WTe₂ is metastable. In r²SCAN+rVV10 the 1T′ monolayer is 0.12 eV lower for each formula unit.", "Sn_W(+1) is counted, in r²SCAN+rVV10 and the runs that start from it, with a net spin of 1 μB.", "Sn_W(+1) has another spin within 0.05 eV in HSE06, so its spin is undecided.", "Sn_W(0) has another spin within 0.05 eV in HSE06, so its spin is undecided.", "Sn_W(0) ended with other moments in r²SCAN+rVV10 with spin–orbit coupling than it started with.", "Sn_W(-1) has opposed moments in HSE06, which favours them, so it may be a broken-symmetry stand-in for the true spin state. Its largest moment is 0.5 μB there, and 0.4 in r²SCAN+rVV10.", "In r²SCAN+rVV10 the level to the charge +2 lies well inside the valence band, and isn't listed."], "host_values": {"lattice_constants_Å": {"HSE06": [3.52], "r²SCAN+rVV10": [3.538], "rev-vdW-DF2": [3.541]}, "bonds_in_HSE06_Å": {"W–Te": [2.71]}, "band_gap_eV": {"HSE06": 1.53, "screened hybrid": 1.9, "r²SCAN+rVV10": 1.18, "rev-vdW-DF2": 1.1, "r²SCAN+rVV10 with spin–orbit coupling": 0.86, "G₀W₀ from r²SCAN, on HSE06's structure": 1.71}, "valence_band_from_the_vacuum_eV": {"HSE06": -5.0, "screened hybrid": -5.2, "r²SCAN+rVV10": -4.88, "rev-vdW-DF2": -4.9, "r²SCAN+rVV10 with spin–orbit coupling": -4.59}, "static_screening_length_in_r²SCAN+rVV10_Å": 61.4, "carriers_trapped_by_the_perfect_sheet": {"about": "In the same cells and methods, the sheet with no defect was searched for a pair of holes or of electrons that traps itself, from joined atoms and broken bonds, and in HSE06 for a single carrier, from a few distortions. A positive depth means that they are lower trapped than in the band, and a negative one that the state is metastable. No barrier to trapping was calculated, and none of this was checked against a measurement.", "states": [{"carriers": "an electron", "structure_in_HSE06": "No bond is made or broken. The largest moment is 0.49 μB, on W.", "transition": "(0/-1)", "below_the_conduction_band_eV": {"HSE06": -0.28, "screened hybrid": -0.08}}]}, "formation_energy_eV_per_formula_unit": {"HSE06": -0.39, "r²SCAN+rVV10": 0.01, "rev-vdW-DF2": 0.06}}, "formation_energy_when_neutral_eV": {"from α-Sn and bcc W": {"HSE06": 2.97, "r²SCAN+rVV10": 2.6, "rev-vdW-DF2": 2.58}, "on the two limits": "They are lower bounds, since a guest's own compounds with the host's elements may form first, which can raise them by several eV.", "W-rich, with Sn from α-Sn": {"HSE06": 2.97}, "Te-rich, with Sn from α-Sn": {"HSE06": 2.58}}, "charge_with_the_Fermi_level_at_mid_gap": {"HSE06": "0 or -1", "screened hybrid": "0 or -1", "r²SCAN+rVV10": "0 or -1", "rev-vdW-DF2": "0 or -1"}, "charges_stable_within_the_gap": {"HSE06": [1, 0, -1], "screened hybrid": [1, 0, -1, -2]}, "charge_transition_levels": [{"transition": "(+1/0)", "caution": "Some of these results are doubtful; see the notes after them.", "from_the_vacuum_eV": {"HSE06": -4.77, "screened hybrid": -4.76, "r²SCAN+rVV10": -4.82, "rev-vdW-DF2": -4.91, "r²SCAN+rVV10 with spin–orbit coupling": -4.77}, "above_the_valence_band_eV": {"HSE06": 0.23, "screened hybrid": 0.44, "r²SCAN+rVV10": 0.06, "rev-vdW-DF2": -0.01, "r²SCAN+rVV10 with spin–orbit coupling": -0.18}, "below_the_conduction_band_eV": {"HSE06": 1.3, "screened hybrid": 1.46, "r²SCAN+rVV10": 1.11, "rev-vdW-DF2": 1.11, "r²SCAN+rVV10 with spin–orbit coupling": 1.04}, "notes_on_the_results": {"caution": ["At the charge +1, r²SCAN+rVV10 has another shape or spin than HSE06, and rev-vdW-DF2 starts from that."]}}, {"transition": "(0/-1)", "from_the_vacuum_eV": {"HSE06": -4.18, "screened hybrid": -4.17, "r²SCAN+rVV10": -4.21, "rev-vdW-DF2": -4.26, "r²SCAN+rVV10 with spin–orbit coupling": -4.12}, "above_the_valence_band_eV": {"HSE06": 0.81, "screened hybrid": 1.03, "r²SCAN+rVV10": 0.67, "rev-vdW-DF2": 0.64, "r²SCAN+rVV10 with spin–orbit coupling": 0.47}, "below_the_conduction_band_eV": {"HSE06": 0.71, "screened hybrid": 0.87, "r²SCAN+rVV10": 0.51, "rev-vdW-DF2": 0.46, "r²SCAN+rVV10 with spin–orbit coupling": 0.39}}, {"transition": "(-1/-2)", "from_the_vacuum_eV": {"HSE06": -3.45, "screened hybrid": -3.46, "r²SCAN+rVV10": -3.51, "rev-vdW-DF2": -3.59, "r²SCAN+rVV10 with spin–orbit coupling": -3.45}, "above_the_valence_band_eV": {"HSE06": 1.55, "screened hybrid": 1.75, "r²SCAN+rVV10": 1.37, "rev-vdW-DF2": 1.3, "r²SCAN+rVV10 with spin–orbit coupling": 1.14}, "below_the_conduction_band_eV": {"HSE06": -0.02, "screened hybrid": 0.16, "r²SCAN+rVV10": -0.19, "rev-vdW-DF2": -0.21, "r²SCAN+rVV10 with spin–orbit coupling": -0.29}}], "agreement_of_the_methods": "HSE06, r²SCAN+rVV10 and rev-vdW-DF2 agree on the sign of the formation energy from the elements, and span 0.39 eV, or 13% of the largest. HSE06, screened hybrid, r²SCAN+rVV10 and rev-vdW-DF2 agree on its charge at mid-gap, though a level lies close to there. From the vacuum, the 4 functionals' (+1/0) levels span 0.15 eV, or 10% of HSE06's gap. From the vacuum, the 4 functionals' (0/-1) levels span 0.09 eV, or 6% of HSE06's gap. From the vacuum, the 4 functionals' (-1/-2) levels span 0.14 eV, or 9% of HSE06's gap.", "states": [{"charge": 1, "method": "HSE06", "net_spin_μB": 3, "structure": "One Sn lies on a site of W, with 6 Te at 2.88 Å.", "largest_moments_μB": ["W 0.37", "W 0.37", "W 0.37", "W 0.37", "W 0.37", "W 0.37", "W 0.14"], "Bader_charges_e": ["Sn +0.93"], "one_electron_levels_in_the_gap_eV": {"HSE06": ["0.07 (×2): up, filled, 69% on W, 30% on Te", "1.09: up, empty, 72% on W, 27% on Te", "1.22: up, empty, 62% on Te, 26% on W, 12% on Sn", "1.47 (×2): up, empty, 58% on W, 40% on Te", "0.66: down, empty, 67% on W, 28% on Te, 5% on Sn", "0.83 (×2): down, empty, 64% on W, 34% on Te", "1.36: down, empty, 62% on Te, 27% on W, 10% on Sn"], "r²SCAN+rVV10 with spin–orbit coupling": ["0.12: empty", "0.20: empty", "0.28: empty", "0.71: empty", "0.76: empty", "0.79: empty"]}, "charge_correction_eV": 0.64, "nearest_atoms": ["Sn 0.00 0.00 0.00", "Te 0.00 2.27 1.77", "Te 1.97 -1.13 -1.77", "Te -1.96 -1.13 -1.77", "Te 1.96 -1.13 1.77", "Te -1.96 -1.13 1.77", "Te 0.00 2.27 -1.77", "W -1.90 -3.23 0.00", "W 1.90 -3.23 0.00", "W -1.85 3.26 0.00", "W 3.75 -0.03 0.00", "W 1.85 3.26 0.00", "W -3.75 -0.03 0.00"], "next_states_found": [{"higher_by_eV": {"HSE06": 0.01}, "net_spin_μB": 1, "structure": "One Sn lies on a site of W, with 6 Te at 2.88 Å. Its moments are opposed (a broken-symmetry state), so this isn't a true gap between multiplets."}]}, {"charge": 0, "method": "HSE06", "net_spin_μB": 2, "structure": "One Sn lies on a site of W, with 6 Te at 2.86 (×4) and 2.91 (×2) Å.", "largest_moments_μB": ["W 0.41", "W 0.41", "W 0.38", "W 0.37", "W 0.14", "W 0.14", "W -0.05"], "Bader_charges_e": ["Sn +0.94"], "one_electron_levels_in_the_gap_eV": {"HSE06": ["0.12: up, filled, 69% on W, 30% on Te", "0.25: up, filled, 68% on W, 30% on Te", "1.15: up, empty, 69% on W, 30% on Te", "1.30: up, empty, 61% on Te, 28% on W, 11% on Sn", "1.50: up, empty, 57% on W, 41% on Te", "0.24: down, filled, 68% on W, 29% on Te", "0.79: down, empty, 65% on W, 31% on Te", "0.93: down, empty, 64% on W, 34% on Te", "1.39: down, empty, 62% on Te, 28% on W, 10% on Sn"], "r²SCAN+rVV10 with spin–orbit coupling": ["0.02 (×2): filled", "0.26 (×2): empty", "0.82 (×2): empty"]}, "nearest_atoms": ["Sn 0.00 0.00 -0.01", "Te 0.01 2.24 1.76", "Te 0.01 2.25 -1.77", "Te 1.95 -1.11 -1.77", "Te 1.95 -1.11 1.77", "Te -1.99 -1.15 1.77", "Te -1.99 -1.15 -1.78", "W 3.70 0.04 0.00", "W 1.88 3.19 0.00", "W 1.91 -3.21 0.00", "W -1.83 3.27 0.00", "W -1.94 -3.23 0.00", "W -3.77 -0.06 0.00"], "next_states_found": [{"higher_by_eV": {"HSE06": 0.01}, "net_spin_μB": 0, "structure": "One Sn lies on a site of W, with 6 Te at 2.85 (×4) and 2.91 (×2) Å. Its moments are opposed (a broken-symmetry state), so this isn't a true gap between multiplets."}, {"higher_by_eV": {"HSE06": 0.19}, "net_spin_μB": 0, "structure": "One Sn lies on a site of W, with 6 Te at 2.83 (×2) and 2.89 (×4) Å."}]}, {"charge": -1, "method": "HSE06", "net_spin_μB": 1, "structure": "One Sn lies on a site of W, with 6 Te at 2.84 (×2) and 2.88 (×4) Å.", "largest_moments_μB": ["W 0.48", "W 0.47", "W -0.34", "W -0.31", "W 0.28", "W 0.25", "W 0.12"], "Bader_charges_e": ["Sn +0.94"], "one_electron_levels_in_the_gap_eV": {"HSE06": ["0.07: up, filled, 68% on W, 30% on Te", "0.23: up, filled, 68% on W, 30% on Te", "0.31: up, filled, 68% on W, 30% on Te", "1.27: up, empty, 63% on W, 36% on Te", "1.37: up, empty, 60% on Te, 29% on W, 10% on Sn", "0.27 (×2): down, filled, 68% on W, 30% on Te", "1.02: down, empty, 63% on W, 34% on Te", "1.41: down, empty, 60% on Te, 30% on W, 10% on Sn"], "r²SCAN+rVV10 with spin–orbit coupling": ["0.00: filled", "0.10: filled", "0.19: filled", "0.40: empty", "0.80: empty", "0.83: empty"]}, "charge_correction_eV": 0.66, "nearest_atoms": ["Sn 0.00 0.00 0.00", "Te 1.93 -1.12 1.76", "Te 1.93 -1.12 -1.76", "Te 0.00 2.27 -1.77", "Te 0.00 2.28 1.77", "Te -1.97 -1.14 -1.77", "Te -1.97 -1.14 1.77", "W 3.72 0.01 0.00", "W 1.85 3.23 0.00", "W 1.87 -3.22 0.00", "W -1.88 -3.22 0.00", "W -1.80 3.32 0.00", "W -3.77 -0.10 0.00"], "next_states_found": [{"higher_by_eV": {"HSE06": 0.29}, "net_spin_μB": 3, "structure": "One Sn lies on a site of W, with 6 Te at 2.86 (×4) and 2.92 (×2) Å."}]}, {"charge": -2, "method": "HSE06", "net_spin_μB": 0, "structure": "One Sn lies on a site of W, with 6 Te at 2.86 Å.", "Bader_charges_e": ["Sn +0.97"], "one_electron_levels_in_the_gap_eV": {"HSE06": ["0.28: filled, 70% on W, 27% on Te", "0.47 (×2): filled, 66% on W, 32% on Te", "1.47: empty, 60% on Te, 30% on W, 10% on Sn"], "r²SCAN+rVV10 with spin–orbit coupling": ["0.02 (×2): filled", "0.11 (×2): filled", "0.31 (×2): filled"]}, "charge_correction_eV": 2.65, "nearest_atoms": ["Sn 0.00 0.00 0.00", "Te 1.95 -1.13 1.76", "Te 1.95 -1.13 -1.76", "Te 0.00 2.26 1.76", "Te -1.96 -1.12 1.76", "Te 0.00 2.26 -1.76", "Te -1.96 -1.13 -1.76", "W 1.87 -3.22 0.00", "W 3.73 -0.01 0.00", "W -1.88 -3.22 0.00", "W 1.85 3.24 0.00", "W -1.86 3.24 0.00", "W -3.74 -0.01 0.00"], "next_states_found": [{"higher_by_eV": {"HSE06": 0.31}, "net_spin_μB": 2, "structure": "One Sn lies 0.05 Å sideways from a site of W, with 6 Te at 2.87 Å."}]}], "lowest_neutral_shapes_of_the_search": [{"method": "r²SCAN+rVV10, roughly, in the small cell", "above_the_lowest_eV": 0.0, "net_spin_μB": 2, "structure": "One Sn lies 0.08 Å sideways from a site of W, with 6 Te at 2.86 (×4) and 2.94 (×2) Å."}, {"method": "r²SCAN+rVV10, roughly, in the small cell", "above_the_lowest_eV": 0.26, "net_spin_μB": 2, "structure": "One Sn lies 0.26 Å along the normal and 0.65 Å sideways from a site of W, with 5 Te at 2.79 (×2), 2.83 (×2) and 2.93 Å and 2 W at 3.06 and 3.11 Å. From it, that site's other neighbours are 1 Te at 3.65 Å."}], "run_times": ["r²SCAN+rVV10 single point in our DFT code (36 atoms): 15 s on 4 vCPUs (AMD EPYC).", "r²SCAN+rVV10 rough relaxations of the search, up to eight in turn, in our DFT code, 23 runs (36 atoms): 46 to 1,170 s each on 4 vCPUs (AMD EPYC 9755).", "relaxations with a learned potential, and not DFT (36 atoms): 7 s on one shared H100.", "r²SCAN+rVV10 single point in our DFT code, 6 runs (108 atoms): 45 to 254 s each on 16 vCPUs (AMD EPYC, AMD EPYC 9755).", "r²SCAN+rVV10 relaxation in our DFT code, 17 runs (108 atoms): 139 to 1,144 s each on 16 vCPUs (AMD EPYC 9755).", "HSE06 single point in our DFT code (108 atoms): 13 s on one H100.", "HSE06 relaxation in our DFT code, 14 runs (108 atoms): 13 to 43 s each on one H100.", "HSE06 search for a lower electronic state in our DFT code, 4 runs (108 atoms): 54 to 103 s each on one H100.", "r²SCAN+rVV10 search for a lower electronic state in our DFT code, 5 runs (108 atoms): 642 to 5,121 s each on 16 vCPUs (AMD EPYC 9755).", "screened hybrid single point in our DFT code (108 atoms): 33 s on one H200.", "screened hybrid single point with a search for a lower electronic state in our DFT code, 4 runs (108 atoms): 53 to 154 s each on one H100.", "rev-vdW-DF2 single point in our DFT code (108 atoms): 26 s on 16 vCPUs (AMD EPYC).", "rev-vdW-DF2 relaxation with a search for a lower electronic state in our DFT code, 4 runs (108 atoms): 146 to 556 s each on 16 vCPUs (AMD EPYC 9755).", "r²SCAN+rVV10 spin–orbit single point in our DFT code (108 atoms): 17 s on one H200.", "r²SCAN+rVV10 spin–orbit single point with a search for a lower electronic state in our DFT code, 4 runs (108 atoms): 34 to 195 s each on one H100."]}